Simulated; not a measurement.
{"formula": "Y(BH4)3", "space_group": "Fm-3c", "property": "infrared spectrum", "method": {"name": "r²SCAN, from the harmonic vibrations at Γ and the Born charges", "program": "dft", "known_error": "In our tests of r²SCAN on 200 measured infrared and Raman lines of 41 crystals, half of the frequencies were within 1.6% and nine in ten within 7%, soft ones worst, but no intensity was compared with a measurement."}, "notes": ["Only a few kinds of bond are examined in naming a mode's motion, so it may also stretch others.", "The lines are at their harmonic, transverse frequencies. Stability away from Γ wasn't calculated. Intensities are areas, averaged over directions and for a mole of the formula as it's written. A relative one has the largest as 100, and is null where symmetry forbids the line. Only the main shares of the kinetic energy are given.", "The remaining notes are on the crystal's structure and ground state.", "The gap in r²SCAN is typically 20 to 30% too narrow, by our tests."], "structure": {"cell": {"a": 10.993}, "sites": [["Y", "8b", 0, 0, 0], ["B", "24c", 0.25, 0, 0], ["H", "96i", 0, 0.0927, 0.1886]], "relaxed_in": "r²SCAN", "starting_structure": "a calculated one from the Open Quantum Materials Database"}, "values": {"infrared_active_lines": 7, "strongest_line_cm-1": 2383, "its_intensity_km_per_mol": 4624, "total_intensity_km_per_mol": 9235, "highest_polar_longitudinal_frequency_cm-1": 2423, "lines": [{"frequency_cm-1": 102, "symmetry": "T2g", "relative_intensity": null, "raman_active": true, "kinetic_energy": "B 73%, H 27%", "motion": "shifts BH₄ groups"}, {"frequency_cm-1": 174, "symmetry": "T2u", "relative_intensity": null, "raman_active": false, "kinetic_energy": "Y 83%"}, {"frequency_cm-1": 198, "symmetry": "T2u", "relative_intensity": null, "raman_active": false, "kinetic_energy": "B 62%, H 22%, Y 15%", "motion": "shifts BH₄ groups"}, {"frequency_cm-1": 206, "symmetry": "T1u", "relative_intensity": 12, "raman_active": false, "kinetic_energy": "B 54%, Y 27%, H 19%", "motion": "shifts BH₄ groups"}, {"frequency_cm-1": 237, "symmetry": "T1g", "relative_intensity": null, "raman_active": false, "kinetic_energy": "B 54%, H 46%", "motion": "shifts BH₄ groups"}, {"frequency_cm-1": 252, "symmetry": "Eu", "relative_intensity": null, "raman_active": false, "kinetic_energy": "H 100%", "motion": "turns BH₄ groups"}, {"frequency_cm-1": 310, "symmetry": "T1g", "relative_intensity": null, "raman_active": false, "kinetic_energy": "H 78%, B 22%", "motion": "turns BH₄ groups"}, {"frequency_cm-1": 375, "symmetry": "A2u", "relative_intensity": null, "raman_active": false, "kinetic_energy": "H 100%", "motion": "turns BH₄ groups"}, {"frequency_cm-1": 399, "symmetry": "T1u", "relative_intensity": 27, "raman_active": false, "kinetic_energy": "B 70%, H 24%", "motion": "shifts BH₄ groups"}, {"frequency_cm-1": 410, "symmetry": "Eg", "relative_intensity": null, "raman_active": true, "kinetic_energy": "B 76%, H 24%", "motion": "shifts BH₄ groups"}, {"frequency_cm-1": 490, "symmetry": "A2g", "relative_intensity": null, "raman_active": false, "kinetic_energy": "B 81%, H 19%", "motion": "shifts BH₄ groups"}, {"frequency_cm-1": 577, "symmetry": "T2u", "relative_intensity": null, "raman_active": false, "kinetic_energy": "H 93%", "motion": "turns BH₄ groups"}, {"frequency_cm-1": 591, "symmetry": "T1u", "relative_intensity": 0, "raman_active": false, "kinetic_energy": "H 95%", "motion": "turns BH₄ groups"}, {"frequency_cm-1": 598, "symmetry": "T2g", "relative_intensity": null, "raman_active": true, "kinetic_energy": "H 95%", "motion": "turns BH₄ groups"}, {"frequency_cm-1": 625, "symmetry": "T1g", "relative_intensity": null, "raman_active": false, "kinetic_energy": "H 96%", "motion": "turns BH₄ groups"}, {"frequency_cm-1": 1123, "symmetry": "Eu", "relative_intensity": null, "raman_active": false, "kinetic_energy": "H 100%", "motion": "bends BH₄ groups"}, {"frequency_cm-1": 1126, "symmetry": "T2g", "relative_intensity": null, "raman_active": true, "kinetic_energy": "H 99%", "motion": "bends BH₄ groups"}, {"frequency_cm-1": 1139, "symmetry": "T1u", "relative_intensity": 9, "raman_active": false, "kinetic_energy": "H 88%", "motion": "bends BH₄ groups"}, {"frequency_cm-1": 1144, "symmetry": "A1u", "relative_intensity": null, "raman_active": false, "kinetic_energy": "H 100%", "motion": "bends BH₄ groups"}, {"frequency_cm-1": 1148, "symmetry": "T2g", "relative_intensity": null, "raman_active": true, "kinetic_energy": "H 89%", "motion": "bends BH₄ groups"}, {"frequency_cm-1": 1150, "symmetry": "T2u", "relative_intensity": null, "raman_active": false, "kinetic_energy": "H 88%", "motion": "bends BH₄ groups"}, {"frequency_cm-1": 1150, "symmetry": "T1g", "relative_intensity": null, "raman_active": false, "kinetic_energy": "H 89%", "motion": "bends BH₄ groups"}, {"frequency_cm-1": 1203, "symmetry": "T1u", "relative_intensity": 52, "raman_active": false, "kinetic_energy": "H 83%, B 17%", "motion": "bends BH₄ groups"}, {"frequency_cm-1": 1224, "symmetry": "Eg", "relative_intensity": null, "raman_active": true, "kinetic_energy": "H 84%, B 16%", "motion": "bends BH₄ groups"}, {"frequency_cm-1": 1261, "symmetry": "A2g", "relative_intensity": null, "raman_active": false, "kinetic_energy": "H 89%", "motion": "bends BH₄ groups"}, {"frequency_cm-1": 1355, "symmetry": "T2u", "relative_intensity": null, "raman_active": false, "kinetic_energy": "H 100%", "motion": "bends BH₄ groups"}, {"frequency_cm-1": 1363, "symmetry": "A1g", "relative_intensity": null, "raman_active": true, "kinetic_energy": "H 100%", "motion": "bends BH₄ groups"}, {"frequency_cm-1": 1364, "symmetry": "Eg", "relative_intensity": null, "raman_active": true, "kinetic_energy": "H 100%", "motion": "bends BH₄ groups"}, {"frequency_cm-1": 2350, "symmetry": "T2u", "relative_intensity": null, "raman_active": false, "kinetic_energy": "H 100%", "motion": "stretches B–H symmetrically"}, {"frequency_cm-1": 2354, "symmetry": "A1g", "relative_intensity": null, "raman_active": true, "kinetic_energy": "H 100%", "motion": "stretches B–H symmetrically"}, {"frequency_cm-1": 2357, "symmetry": "Eg", "relative_intensity": null, "raman_active": true, "kinetic_energy": "H 100%", "motion": "stretches B–H symmetrically"}, {"frequency_cm-1": 2383, "symmetry": "T1u", "relative_intensity": 100, "raman_active": false, "kinetic_energy": "H 91%", "motion": "stretches B–H antisymmetrically"}, {"frequency_cm-1": 2392, "symmetry": "Eg", "relative_intensity": null, "raman_active": true, "kinetic_energy": "H 92%", "motion": "stretches B–H antisymmetrically"}, {"frequency_cm-1": 2411, "symmetry": "T2u", "relative_intensity": null, "raman_active": false, "kinetic_energy": "H 90%", "motion": "stretches B–H antisymmetrically"}, {"frequency_cm-1": 2411, "symmetry": "T2g", "relative_intensity": null, "raman_active": true, "kinetic_energy": "H 90%", "motion": "stretches B–H antisymmetrically"}, {"frequency_cm-1": 2418, "symmetry": "T1u", "relative_intensity": 0, "raman_active": false, "kinetic_energy": "H 91%", "motion": "stretches B–H antisymmetrically"}, {"frequency_cm-1": 2435, "symmetry": "T1g", "relative_intensity": null, "raman_active": false, "kinetic_energy": "H 90%", "motion": "stretches B–H antisymmetrically"}, {"frequency_cm-1": 2444, "symmetry": "A2g", "relative_intensity": null, "raman_active": false, "kinetic_energy": "H 92%", "motion": "stretches B–H antisymmetrically"}]}, "ground_state": {"method": "r²SCAN", "program": "dft", "energy_above_hull_meV_per_atom": 0, "magnetic_order": "none"}, "notes_on_the_results": {"notes": ["By symmetry, the optical modes are 2A1g + 5Eg + 5T2g, seen in Raman spectra alone; 7T1u, seen in infrared spectra alone; and A1u + 3A2g + A2u + 2Eu + 5T1g + 7T2u, seen in neither.", "The Born charges, as means over directions and each element's atoms, are 3.58 for Y, 0.34 for B and −0.38 for H. A line's dipole needn't follow from the mean Born charges, since their principal values run from −0.83 to −0.11 for H. A flat surface's strongest phonon polariton, at which the permittivity is −1, lies at 2410 cm⁻¹."]}, "run_times": {"this_property": ["r²SCAN DFPT Γ-point phonons, permittivity and Born charges with their ground state (32 atoms, 3×3×3 k-mesh, further k-points of its own for the field's response): 15 s on 16 vCPUs (AMD EPYC)."]}}